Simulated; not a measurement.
{"formula": "Pd2Te", "space_group": "Pnma", "property": "band gap", "method": {"name": "HSE06, without phonons or spin–orbit coupling, but for the values that name the coupling", "program": "dft", "known_error": "In our tests HSE06 closed several narrow gaps, of up to 0.3 eV, and an optical one of 0.75 eV. A zero can also be false where the real crystal has a lower symmetry."}, "notes": ["The calculation keeps the crystal's symmetry, so it could miss a gap that needs orbitals or charges to order, or atoms to pair."], "structure": {"cell": {"a": 8.871, "b": 3.899, "c": 6.607}, "sites": [["Pd", "4c", 0.0752, 0.25, 0.1581], ["Pd", "4c", 0.3798, 0.25, 0.9908], ["Te", "4c", 0.1372, 0.25, 0.7632]], "relaxed_in": "r²SCAN", "starting_structure": "a calculated one from the Alexandria database"}, "values": {"band_gap_eV": 0.0, "band_gap_with_spin_orbit_eV": 0.0}, "ground_state": {"method": "r²SCAN", "program": "dft", "energy_above_hull_meV_per_atom": 30, "band_gap_eV": 0.0, "band_gap_with_spin_orbit_eV": 0.0, "magnetic_order": "none"}, "notes_on_the_results": {"notes": ["When HSE06 is made self-consistent with spin–orbit coupling, there is still no gap."]}, "run_times": {"this_property": ["HSE06 single point with band energies (12 atoms, 72 k-points, bands at 8 k-points): 2.0 min on 16 vCPUs (AMD EPYC).", "HSE06 single point (12 atoms, 72 k-points): 41 s on 16 vCPUs (AMD EPYC 9R45).", "r²SCAN+SOC single point with band energies (12 atoms, 120 k-points, with a search for the band edges over many further k-points): 68 s on 16 vCPUs (AMD EPYC).", "HSE06+SOC single point with band energies (12 atoms, 72 k-points, bands at 3 k-points): 12 min on 32 vCPUs (AMD EPYC).", "Together these used 7.4 vCPU-hours."]}}